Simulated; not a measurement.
{"formula": "Fr2CuAsCl6", "space_group": "Fm-3m", "property": "Bader charges", "method": {"name": "r²SCAN+rVV10, with Bader's analysis of the density", "program": "our DFT code", "known_error": "In our tests on over 100 crystals, our DFT code's and VASP's mean charges of an element differed by 0.01 e in the median, and by about 0.3 e at most, in perchlorates, where our DFT code's match a calculation with all the electrons."}, "notes": ["A Bader charge is not an oxidation state: in a salt it's usually smaller, and in an alloy it also counts how the atoms share the space.", "Our own script averages the atoms' charges, and gives any maximum of the density on a bond between two like atoms of a non-metal or metalloid to those atoms.", "The values leave out spin–orbit coupling.", "The remaining notes are on the crystal's structure and ground state.", "Nearly all the compounds of Fr from which the hull is built are copies of like elements' compounds, so a missing competing phase is likelier than usual.", "r²SCAN binds monovalent Cu in halides too weakly against divalent Cu and the metal, by 0.3 to 0.5 eV for each Cu atom in our tests against measurement. So it makes the real CuCl, CuBr and CuI unstable, and halides with less Cu too stable.", "r²SCAN+rVV10 puts Cu's and Ag's filled d levels too high, so such a compound's gap is typically 1 to 2 eV too narrow, and can close."], "structure": {"cell": {"a": 10.145}, "sites": [["Fr", "8c", 0.25, 0.25, 0.25], ["Cu", "4a", 0, 0, 0], ["As", "4b", 0.5, 0.5, 0.5], ["Cl", "24e", 0.2489, 0, 0]], "relaxed_in": "r²SCAN+rVV10", "starting_structure": "a guess, made by putting other elements into another crystal's structure, with its cell estimated from like compounds, by learned potentials and a fit to DFT's volumes"}, "values": {"mean_charges_e": {"Fr": 0.88, "Cu": 0.78, "As": 1.24, "Cl": -0.63}, "mean_basin_volumes_Å3": {"Fr": 36.6, "Cu": 12.2, "As": 15.0, "Cl": 26.8}}, "ground_state": {"method": "r²SCAN+rVV10", "program": "our DFT code", "energy_above_hull_meV_per_atom": 33, "magnetic_order": "none"}, "run_times": {"this_property": ["Our DFT code, r²SCAN+rVV10 single point with Bader charges (10 atoms, 6×6×6 k-mesh): 44 s on 4 vCPUs (Intel Xeon)."]}}